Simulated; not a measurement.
{"formula": "BaCoN3", "space_group": "Cmcm", "property": "band gap", "method": {"name": "HSE06, without phonons or spin–orbit coupling", "program": "dft", "known_error": "In our tests HSE06 left no gap in two magnets that are measured to have one of about 1 eV or more."}, "notes": ["The calculation keeps the crystal's symmetry, so it could miss a gap that needs orbitals or charges to order, or atoms to pair.", "The remaining notes are on the crystal's structure and ground state.", "r²SCAN can give a metal moments that are too large, or that the real one lacks, and can choose the wrong order."], "caution": "The crystal's structure or ground state is in some doubt; see the notes after the results.", "values": {"band_gap_eV": 0.0}, "structure": {"cell": {"a": 4.074, "b": 12.722, "c": 5.754}, "sites": [["Ba", "4c", 0, 0.3825, 0.25], ["Co", "4c", 0, 0.0861, 0.25], ["N", "4a", 0, 0, 0], ["N", "8g", 0.1478, 0.6812, 0.25]], "relaxed_in": "r²SCAN", "starting_structure": "a calculated one from the Alexandria database"}, "ground_state": {"method": "r²SCAN", "program": "dft", "energy_above_hull_meV_per_atom": 19, "band_gap_eV": 0.0, "magnetic_order": "antiferromagnetic", "kind_of_order_is_decided_in_this_method": false}, "notes_on_the_results": {"notes": ["The remaining notes are on the crystal's structure and ground state.", "The crystal lies 19 meV per atom above another structure of this formula, one from Alexandria in space group C2/m.", "The magnetic order is undecided, since the lowest states are too close to rank with confidence.", "The ground state's bands, in r²SCAN, touch or overlap only slightly, and that functional can close a real gap."]}, "run_times": {"this_property": ["HSE06 single point with band energies (20 atoms, 64 k-points, bands at 7 k-points, spin-polarised): 87 s on 16 vCPUs (AMD EPYC).", "HSE06 single point with band energies (20 atoms, 64 k-points, bands at 7 k-points, spin-polarised): 3.3 min on 32 vCPUs (Intel Xeon).", "PBEsol+U single point, 4 runs (20 atoms, 8 k-points, spin-polarised): 8 to 10 s each on 4 vCPUs (Intel Xeon), summing to 36 s.", "PBEsol+U search for the lowest filling of the orbitals (20 atoms, 8 k-points, spin-polarised, light settings): 29 s on 4 vCPUs (Intel Xeon).", "Together these used 2.2 vCPU-hours."]}}